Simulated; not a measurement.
{"formula": "MgSe2", "space_group": "Pa-3", "property": "lattice thermal conductivity", "of": {"temperature_K": 300}, "method": {"name": "the phonons' Boltzmann equation with three-phonon, four-phonon and isotope scattering, and wave-like tunnelling between branches, on forces from r²SCAN", "program": "The DFT code, phono3py 4.13 and FourPhonon 1.3, with our own scripts for the force constants", "known_error": "In our test of r²SCAN near 300 K on 44 crystals that are bonded in three dimensions, it lay typically 13% above single crystals' measured values and 50% above polycrystals', and one in ten was off by a factor of 2."}, "notes": ["The conductivity is a mean over directions, for the perfect lattice as it is at 0 K, whether or not that survives to this temperature.", "The force constants were fitted to the forces in 62 randomly displaced supercells, with Born charges found by perturbation theory with r²SCAN.", "The strongest bonds set the cubic forces' share, which says little of a loosely held atom.", "The carriers' medians are weighted by the heat that each mode carries, and that of the free path needn't be the product of the other two. These medians follow whichever modes still carry the heat, so more scattering can raise them.", "Branches are counted from the lowest at each wavevector.", "The phonons' mesh has 729 wavevectors, and a listed mode's share of the heat is that of all its equivalent wavevectors together. The modes nearest Γ also stand for the longer waves that the mesh misses, so their shares, and those of the lowest frequencies, depend on the mesh.", "Tunnelling between branches is in the conductivity, and is left out of the shares of the heat and of the medians.", "The grains' walls are taken to scatter every phonon.", "Wavevectors q are in the reciprocal axes of the conventional cell.", "The remaining notes are on the crystal's structure and ground state.", "The gap in r²SCAN is typically 20 to 30% too narrow, by our tests."], "values": {"conductivity_W_per_m_K": 6.4, "isotopically_pure_conductivity_W_per_m_K": 6.9, "conductivity_in_100_nm_grains_W_per_m_K": 4.5, "frequency_below_which_heat_is_carried_in_100_nm_grains_cm-1": {"50%": 73, "90%": 115}, "percent_of_heat_by_the_lowest_three_branches_in_100_nm_grains": 59, "lattice_thermal_diffusivity_mm2_per_s": 3.7, "isochoric_heat_capacity_MJ_per_m3_K": 1.72, "heat_carriers": {"median_free_path_nm": 38, "median_speed_km_per_s": 2.0, "median_lifetime_ps": 19, "percent_of_heat_capacity_that_carries_half_the_heat": 3.3}, "frequency_below_which_heat_is_carried_cm-1": {"50%": 65, "90%": 104}, "percent_of_heat_by_frequency_cm-1": {"0 to 20": 4, "20 to 40": 14, "40 to 60": 23, "60 to 80": 29, "80 to 100": 19, "100 to 120": 6, "120 to 140": 3, "over 140": 2}, "percent_of_heat_by_branch": {"1": 26, "2": 18, "3": 24, "4": 7, "5": 5, "6": 2, "7 to 36": 18}, "modes_that_carry_the_most_heat": [{"branch": 3, "at": "q = (1/9, 1/9, 0)", "equivalent_wavevectors": 12, "frequency_cm-1": 37, "speed_km_per_s": 4.5, "lifetime_ps": 28, "percent_of_heat": 3.5}, {"branch": 3, "at": "q = (2/9, 1/9, 1/9)", "equivalent_wavevectors": 24, "frequency_cm-1": 63, "speed_km_per_s": 3.9, "lifetime_ps": 23, "percent_of_heat": 3.3}, {"branch": 3, "at": "q = (1/9, 1/9, 1/9)", "equivalent_wavevectors": 8, "frequency_cm-1": 46, "speed_km_per_s": 4.4, "lifetime_ps": 43, "percent_of_heat": 3.1}, {"branch": 2, "at": "q = (1/9, 0, 0)", "equivalent_wavevectors": 6, "frequency_cm-1": 16, "speed_km_per_s": 2.7, "lifetime_ps": 79, "percent_of_heat": 2.1}, {"branch": 3, "at": "q = (2/9, 2/9, 1/9)", "equivalent_wavevectors": 24, "frequency_cm-1": 74, "speed_km_per_s": 3.3, "lifetime_ps": 21, "percent_of_heat": 2.0}, {"branch": 1, "at": "q = (1/9, 0, 0)", "equivalent_wavevectors": 6, "frequency_cm-1": 16, "speed_km_per_s": 2.7, "lifetime_ps": 76, "percent_of_heat": 2.0}, {"branch": 3, "at": "q = (1/9, 0, 0)", "equivalent_wavevectors": 6, "frequency_cm-1": 27, "speed_km_per_s": 4.6, "lifetime_ps": 24, "percent_of_heat": 1.9}, {"branch": 1, "at": "q = (1/9, 1/9, 0)", "equivalent_wavevectors": 12, "frequency_cm-1": 22, "speed_km_per_s": 2.7, "lifetime_ps": 38, "percent_of_heat": 1.7}], "heat_capacity_weighted_anharmonic_linewidth_percent_of_frequency": 1.3, "cubic_forces_at_classical_thermal_displacements_percent_of_harmonic": 20, "four_phonon_percent_of_heat_carrying_phonons_scattering": 9, "tunnelling_percent_of_conductivity": 2}, "structure": {"cell": {"a": 6.473}, "sites": [["Mg", "4a", 0, 0, 0], ["Se", "8c", 0.394, 0.394, 0.394]], "relaxed_in": "r²SCAN", "starting_structure": "a calculated one from the Materials Project"}, "ground_state": {"method": "r²SCAN", "program": "dft", "energy_above_hull_meV_per_atom": 0, "magnetic_order": "none"}, "notes_on_the_results": {"notes": ["The conductivity would be 10% higher without four-phonon scattering, and 1% lower in the relaxation-time approximation.", "Our own correction for the longest sound waves, which phono3py's mesh samples poorly, gives 6% of the conductivity.", "Tunnelling isn't calculated again for the mean values without four-phonon scattering, with one isotope of each element and in grains, but is held at 0.15 W/(m K).", "By the fitted force constants, the lowest optical mode at Γ is 82 cm⁻¹, with 84% of its kinetic energy on Se and 16% on Mg; and the lowest mode of the waves that double the cell, at X, is 61 cm⁻¹, moving the atoms mostly across the wavevector, with 87% of its kinetic energy on Se and 13% on Mg.", "A separate calculation of its harmonic spectrum, by frozen waves, found no imaginary mode at its own wavevectors."]}, "run_times": {"this_property": ["Drawing of randomly displaced supercells: 1 s on 4 vCPUs (AMD EPYC).", "r²SCAN single point, 46 runs: from 10 s (48 atoms, 6 k-points) to 30 s (60 atoms, 2×2×2 k-mesh) on 16 vCPUs (AMD EPYC), summing to 14 min.", "r²SCAN single point, 20 runs: from 18 s to 28 s (both of those: 48 atoms, 4 k-points) on 4 vCPUs (AMD EPYC), summing to 7.5 min.", "r²SCAN DFPT permittivity and Born charges with their ground state (12 atoms, 54 k-points, further k-points of its own for the field's response): 11 s on 16 vCPUs (AMD EPYC).", "phono3py and FourPhonon, phonon Boltzmann transport with three-phonon scattering and randomly sampled four-phonon processes, after a fit of force constants to given forces (12 atoms, 729 three-phonon q-points): 99 s on 16 vCPUs (AMD EPYC).", "Together these used 4.8 vCPU-hours."]}}